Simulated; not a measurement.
{"formula": "C30H24Cl6N4O8Zn2", "space_group": "P-1", "property": "electric field gradients and quadrupole couplings", "method": {"name": "r²SCAN+rVV10", "program": "dft", "known_error": "In our tests on 74 crystals, 83 quadrupole couplings of various elements lay typically 10% from the measured ones, and within 25% four times in five, though small ones can be far off."}, "notes": ["The gradients are for atoms at rest. Vzz is the tensor's principal value of largest size. A coupling is the size of eQVzz/h, for the isotope's tabulated quadrupole moment Q (Stone, IAEA, INDC(NDS)-0833, 2021). A site's number counts its element's sites in the structure's order.", "Our tests had no ²H, and no ¹⁴N in a molecule. Where water or a CH₃, NH₃ or NH₄ group turns, a measured coupling is an average, and can be far smaller.", "The remaining notes are on the crystal's structure and ground state.", "The gap in r²SCAN+rVV10 is typically 20 to 30% too narrow, by our tests."], "caution": "Some of these results are doubtful; see the notes after them.", "structure": {"cell": {"a": 8.113, "b": 10.37, "c": 10.934, "alpha": 70.48, "beta": 78.1, "gamma": 72.79}, "sites": [["N", "2i", 0.1811, 0.3904, 0.0478], ["N", "2i", 0.2666, 0.7424, 0.5568], ["H", "2i", 0.0336, 0.2468, 0.0768], ["H", "2i", 0.0761, 0.9015, 0.4605], ["H", "2i", 0.1777, 0.4787, 0.1903], ["H", "2i", 0.0784, 0.3457, 0.9105], ["H", "2i", 0.2446, 0.2078, -0.0114], ["H", "2i", 0.2254, 0.089, 0.4195], ["H", "2i", 0.2259, 0.5429, 0.8704], ["H", "2i", 0.3218, 0.5424, 0.0029], ["H", "2i", 0.3522, 0.2331, 0.3938], ["H", "2i", 0.412, 0.4084, 0.9225], ["H", "2i", 0.3624, 0.9754, 0.1425], ["H", "2i", 0.4747, 0.595, 0.6422], ["Zn", "2i", 0.1183, 0.5978, 0.5945], ["C", "2i", 0.0663, 0.3231, 0.6227], ["C", "2i", 0.1298, 0.4018, 0.1677], ["C", "2i", 0.1306, 0.2915, 0.0038], ["C", "2i", 0.2165, 0.2381, 0.6978], ["C", "2i", 0.2014, 0.8778, 0.4938], ["C", "2i", 0.2402, 0.0942, 0.7621], ["C", "2i", 0.288, 0.9817, 0.4696], ["C", "2i", 0.2919, 0.4759, 0.9557], ["C", "2i", 0.3421, 0.3112, 0.6942], ["C", "2i", 0.3908, 0.0171, 0.8207], ["C", "2i", 0.4244, 0.7063, 0.5956], ["C", "2i", 0.4516, 0.9463, 0.5114], ["C", "2i", 0.4953, 0.227, 0.7519], ["C", "2i", 0.4803, 0.196, 0.4254], ["C", "2i", 0.5192, 0.0842, 0.8139], ["O", "2i", 0.0317, 0.3336, 0.2503], ["O", "2i", 0.0193, 0.5614, 0.3573], ["O", "2i", 0.0391, 0.2767, 0.5376], ["O", "2i", 0.3247, 0.4448, 0.64], ["Cl", "2i", 0.0788, 0.0104, 0.7757], ["Cl", "2i", 0.3433, 0.6906, 0.258], ["Cl", "2i", 0.4233, 0.8382, 0.9005]], "relaxed_in": "r²SCAN+rVV10", "starting_structure": "a measured one from the Crystallography Open Database"}, "values": {"sites": {"N1": {"Vzz_1e21_V_per_m2": -7.03, "asymmetry": 0.1, "isotope": "14N", "quadrupole_coupling_size_MHz": 3.48, "highest_NQR_line_MHz": 2.69}, "N2": {"Vzz_1e21_V_per_m2": -6.69, "asymmetry": 0.19, "isotope": "14N", "quadrupole_coupling_size_MHz": 3.31, "highest_NQR_line_MHz": 2.64}, "H1": {"Vzz_1e21_V_per_m2": 2.75, "asymmetry": 0.05, "isotope": "2H", "quadrupole_coupling_size_MHz": 0.19, "highest_NQR_line_MHz": 0.145}, "H2": {"Vzz_1e21_V_per_m2": 2.76, "asymmetry": 0.07, "isotope": "2H", "quadrupole_coupling_size_MHz": 0.191, "highest_NQR_line_MHz": 0.147}, "H3": {"Vzz_1e21_V_per_m2": 2.54, "asymmetry": 0.06, "isotope": "2H", "quadrupole_coupling_size_MHz": 0.176, "highest_NQR_line_MHz": 0.135}, "H4": {"Vzz_1e21_V_per_m2": 2.73, "asymmetry": 0.07, "isotope": "2H", "quadrupole_coupling_size_MHz": 0.189, "highest_NQR_line_MHz": 0.145}, "H5": {"Vzz_1e21_V_per_m2": 2.71, "asymmetry": 0.06, "isotope": "2H", "quadrupole_coupling_size_MHz": 0.187, "highest_NQR_line_MHz": 0.143}, "H6": {"Vzz_1e21_V_per_m2": 2.86, "asymmetry": 0.09, "isotope": "2H", "quadrupole_coupling_size_MHz": 0.197, "highest_NQR_line_MHz": 0.152}, "H7": {"Vzz_1e21_V_per_m2": 2.68, "asymmetry": 0.08, "isotope": "2H", "quadrupole_coupling_size_MHz": 0.185, "highest_NQR_line_MHz": 0.143}, "H8": {"Vzz_1e21_V_per_m2": 2.76, "asymmetry": 0.09, "isotope": "2H", "quadrupole_coupling_size_MHz": 0.191, "highest_NQR_line_MHz": 0.147}, "H9": {"Vzz_1e21_V_per_m2": 2.88, "asymmetry": 0.08, "isotope": "2H", "quadrupole_coupling_size_MHz": 0.199, "highest_NQR_line_MHz": 0.153}, "H10": {"Vzz_1e21_V_per_m2": 2.69, "asymmetry": 0.07, "isotope": "2H", "quadrupole_coupling_size_MHz": 0.186, "highest_NQR_line_MHz": 0.143}, "H11": {"Vzz_1e21_V_per_m2": 2.9, "asymmetry": 0.07, "isotope": "2H", "quadrupole_coupling_size_MHz": 0.2, "highest_NQR_line_MHz": 0.154}, "H12": {"Vzz_1e21_V_per_m2": 2.74, "asymmetry": 0.06, "isotope": "2H", "quadrupole_coupling_size_MHz": 0.189, "highest_NQR_line_MHz": 0.145}, "Zn": {"Vzz_1e21_V_per_m2": 7.49, "asymmetry": 0.35, "isotope": "67Zn", "quadrupole_coupling_size_MHz": 22.1, "highest_NQR_line_MHz": 6.47}, "C1": {"Vzz_1e21_V_per_m2": 3.64, "asymmetry": 0.29}, "C2": {"Vzz_1e21_V_per_m2": 3.53, "asymmetry": 0.61}, "C3": {"Vzz_1e21_V_per_m2": 3.41, "asymmetry": 0.19}, "C4": {"Vzz_1e21_V_per_m2": 0.6, "asymmetry": 0.67}, "C5": {"Vzz_1e21_V_per_m2": 3.1, "asymmetry": 0.82}, "C6": {"Vzz_1e21_V_per_m2": 2.83, "asymmetry": 0.97}, "C7": {"Vzz_1e21_V_per_m2": 2.93, "asymmetry": 0.1}, "C8": {"Vzz_1e21_V_per_m2": 3.38, "asymmetry": 0.04}, "C9": {"Vzz_1e21_V_per_m2": 2.2, "asymmetry": 0.9}, "C10": {"Vzz_1e21_V_per_m2": 3.44, "asymmetry": 0.37}, "C11": {"Vzz_1e21_V_per_m2": 3.29, "asymmetry": 0.85}, "C12": {"Vzz_1e21_V_per_m2": 3.33, "asymmetry": 0.34}, "C13": {"Vzz_1e21_V_per_m2": 3.35, "asymmetry": 0.66}, "C14": {"Vzz_1e21_V_per_m2": 2.91, "asymmetry": 0.11}, "C15": {"Vzz_1e21_V_per_m2": 2.11, "asymmetry": 0.17}, "O1": {"Vzz_1e21_V_per_m2": -12.3, "asymmetry": 0.68, "isotope": "17O", "quadrupole_coupling_size_MHz": 7.64, "highest_NQR_line_MHz": 2.13}, "O2": {"Vzz_1e21_V_per_m2": -13.9, "asymmetry": 0.44, "isotope": "17O", "quadrupole_coupling_size_MHz": 8.59, "highest_NQR_line_MHz": 2.49}, "O3": {"Vzz_1e21_V_per_m2": -10.5, "asymmetry": 0.91, "isotope": "17O", "quadrupole_coupling_size_MHz": 6.52, "highest_NQR_line_MHz": 1.75}, "O4": {"Vzz_1e21_V_per_m2": 13.7, "asymmetry": 0.61, "isotope": "17O", "quadrupole_coupling_size_MHz": 8.45, "highest_NQR_line_MHz": 2.38}, "Cl1": {"Vzz_1e21_V_per_m2": 36.6, "asymmetry": 0.16, "Vzz_axis": "towards a neighbouring C", "isotope": "35Cl", "quadrupole_coupling_size_MHz": 72.2, "highest_NQR_line_MHz": 36.3}, "Cl2": {"Vzz_1e21_V_per_m2": 35.3, "asymmetry": 0.16, "Vzz_axis": "towards a neighbouring C", "isotope": "35Cl", "quadrupole_coupling_size_MHz": 69.7, "highest_NQR_line_MHz": 35.0}, "Cl3": {"Vzz_1e21_V_per_m2": 36.1, "asymmetry": 0.09, "Vzz_axis": "towards a neighbouring C", "isotope": "35Cl", "quadrupole_coupling_size_MHz": 71.3, "highest_NQR_line_MHz": 35.7}}}, "ground_state": {"method": "r²SCAN+rVV10", "program": "dft", "energy_above_hull_meV_per_atom": 296, "magnetic_order": "none"}, "notes_on_the_results": {"notes": ["By Löwdin's projections, Cl1's p orbital along the axis of Vzz holds 1.26 electrons, and the two across it 1.93 each on average; Cl2's p orbital along the axis of Vzz holds 1.27 electrons, and the two across it 1.93 each on average; Cl3's p orbital along the axis of Vzz holds 1.27 electrons, and the two across it 1.94 each on average. These counts move charge from anions to cations, so they compare only between sites with like neighbours, and to about 0.03 electron. In our tests such counts followed large changes of a gradient, but not always those of about 10%.", "Where the asymmetry is near 1, Vzz's sign and axis say little.", "The remaining notes are on the crystal's structure and ground state.", "Its volume ends 7% smaller than in the measured structure from which it began. The calculation leaves out thermal and zero-point expansion."]}, "run_times": {"this_property": ["r²SCAN+rVV10 single point with electric field gradients (74 atoms, 60 k-points): 47 s on 16 vCPUs (AMD EPYC).", "r²SCAN+rVV10 single point (74 atoms, 60 k-points): 70 s on 16 vCPUs (AMD EPYC).", "Together these used 31 vCPU-minutes."]}}